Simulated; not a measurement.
{"material": "amorphous Si₆₂Li₂₁Al₁₇ oxide", "family": "silicate glasses and oxynitrides", "design": {"base": "Si", "second": "Li", "second_percent": 21, "third": "Al", "third_percent": 17, "fourth": null, "fourth_percent": 0, "nitrogen": 0}, "nominal_atomic_percent": {"Al": 6.54, "Li": 8.08, "O": 61.54, "Si": 23.85}, "method": "The learned potential PET-MAD-S 1.6 cooled 6 melts of about 100 atoms (starting temperature 4100 to 4500 K) at 110 to 120 K/ps, with its pressure corrected to DFT's, to 45% of their starting temperature, and then to 300 K in a few ps. r²SCAN+rVV10 then relaxed each glass's atoms and volume at 0 K. Springs kept the hot anions from pairing. So fast a quench leaves more disorder than a real glass has, and the composition may really crystallise or unmix. VASP then calculated the cells in r²SCAN+rVV10 at one k-point, without spin. A cell counts as relaxed if no force is over 0.15 eV/Å. A learned potential proposes how the ions follow a strain or a field, and directions in which it slides are pinned. That can leave one cell's modulus a fifth too high. The moduli are Voigt's averages, an upper bound. Neighbours are counted within 1.32 times the cation's usual distance to its three nearest anions, and their means are over the cations. The mean bond length averages each kind of bond's median. The formation energy is from the elements' crystals and molecules, whose runs had their own cutoff and k-meshes, with no correction. The electrons' responses are plain r²SCAN's. The spectrum is of independent electrons on a finer mesh, with the empty bands raised by HSE06's shift. Tauc's line is fitted where α is 30,000 to 200,000 per cm, and no gap is given where it ends well below the cells' lowest transitions. The index is at 633 nm, from ε∞ in a finite field, with that spectrum's dispersion.", "check_against_measurements": {"summary": "Against measurements on dense films and bulk glasses of oxides and oxynitrides, this method's mean error, and its root-mean-square error in a change, were: density 1% low and 5% (45 cases); Young's modulus 18% low and 21% (29 cases); index 1% high and 3% (34 cases); dielectric constant κ 3% low and 37% (76 cases); Tauc gap 13% low and 23% (31 cases, and 1 with no value). Over amorphous materials of all sorts, they were 1% high and 2% for 50 bond lengths, and 1% high and 13% for 53 coordination numbers. No formation energy or thermal conductivity was compared.", "properties": {"density": {"bar": "met", "least_change_taken_as_resolved": "12%"}, "Young's modulus": {"bar": "missed, with an error in a change of 21% (23% among films), against a bar of 11% and 64% for predicting no change", "least_change_taken_as_resolved": "26%"}, "refractive index": {"bar": "missed, with an error in a change of 4.1% among films, against a bar of 3.5% and 19% for predicting no change", "least_change_taken_as_resolved": "7%"}, "dielectric constant κ": {"bar": "missed, with an error in a change of 37% (45% among films), against a bar of 15% and 90% for predicting no change", "least_change_taken_as_resolved": "45%"}, "Tauc gap": {"bar": "missed, with an error in a change of 23%, against a bar of 9% and 39% for predicting no change", "least_change_taken_as_resolved": "26%"}, "mean bond length": {"bar": "missed, with an error in a change of 2.7% among films, against a bar of 2% and 22% for predicting no change", "least_change_taken_as_resolved": "4%"}, "mean coordination number": {"bar": "missed, with an error in a change of 13% (15% among films), against a bar of 10% and 69% for predicting no change", "least_change_taken_as_resolved": "17%"}}}, "density_g_per_cm3": {"mean": 2.334, "standard_error": 0.046, "cells": 6}, "youngs_modulus_gpa": {"mean": 65.049, "standard_error": 3.841, "cells": 6}, "refractive_index": {"mean": 1.505, "standard_error": 0.013, "cells": 4}, "static_dielectric_constant": {"mean": 5.239, "standard_error": 0.339, "cells": 4}, "tauc_gap_ev": {"mean": 6.954, "standard_error": 0.045, "cells": 4}, "mean_coordination": {"mean": 3.966, "standard_error": 0.037, "cells": 6}, "mean_bond_length_angstrom": {"mean": 1.727, "standard_error": 0.009, "cells": 6}, "formation_energy_ev_per_atom": {"mean": -2.948, "standard_error": 0.007, "cells": 6}, "reuss_lower_bound_on_youngs_modulus_gpa": 55.805, "neighbours": {"Al": {"O": {"number": 4.205, "median_distance_angstrom": 1.761}}, "Li": {"O": {"number": 3.653, "median_distance_angstrom": 2.027}}, "O": {"Al": {"number": 0.442, "median_distance_angstrom": 1.761}, "Li": {"number": 0.482, "median_distance_angstrom": 2.027}, "Si": {"number": 1.555, "median_distance_angstrom": 1.625}}, "Si": {"O": {"number": 4.007, "median_distance_angstrom": 1.625}}}, "spectrum": {"note": "Near and below the gap it includes the defect states that so fast a quench leaves.", "photon_energy_ev": [6.0, 6.5, 7.0, 7.5, 8.0, 8.5, 9.0, 9.5, 10.0], "epsilon_2": [0.001, 0.01, 0.034, 0.08, 0.185, 0.355, 0.575, 0.803, 1.055]}, "notes_on_the_results": {"remarks": ["HSE06's highest filled and lowest empty levels at Γ, which may be a defect's, lie 5.98, 5.77, 6.11, 6.21 eV apart in the cells. It puts the six levels on each side of the gap 1.12 eV further apart, on average, than r²SCAN does.", "Tauc's line is fitted to the cells' mean r²SCAN spectrum of independent electrons, raised by that much, where α is 30,000 to 200,000 cm⁻¹. α first reaches 10,000 cm⁻¹ at 7.15 eV and 100,000 cm⁻¹ at 8.70 eV.", "The cells' own indices are 1.475, 1.521, 1.530, 1.492, and those cells' mean density is 2.332 g/cm³."]}, "run_times": ["melt and quench on the learned potential PET-MAD-S 1.6 (with VASP's single points, to correct its pressure), 6 runs (99 to 103 atoms): 5,645 to 6,106 s each on 4 vCPUs (AMD EPYC).", "r²SCAN+rVV10 relaxation in VASP, 6 runs (99 to 103 atoms): 435 to 949 s each on 16 vCPUs (AMD EPYC, Intel Xeon).", "r²SCAN response to a field in VASP, 4 runs (99 to 103 atoms): 671 to 2,001 s each on 16 vCPUs (AMD EPYC, Intel Xeon).", "r²SCAN response to a field in VASP (again, by damped steps, as the Born charges had missed their sum rule), 3 runs (99 to 100 atoms): 1,915 to 2,756 s each on 16 vCPUs (AMD EPYC).", "r²SCAN+rVV10 force constants in VASP, 4 runs (99 to 103 atoms): 510 to 684 s each on 16 vCPUs (AMD EPYC, Intel Xeon).", "r²SCAN+rVV10 elastic constants in VASP, 6 runs (99 to 103 atoms): 765 to 1,120 s each on 16 vCPUs (AMD EPYC, Intel Xeon).", "HSE06 levels in VASP, 4 runs (99 to 103 atoms): 94 to 176 s each on 16 vCPUs (AMD EPYC, Intel Xeon).", "r²SCAN optical spectrum in VASP, 4 runs (99 to 103 atoms): 354 to 713 s each on 16 vCPUs (AMD EPYC)."]}